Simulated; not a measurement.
{"material": "amorphous Lu₂O₃ on monolayer WSe₂", "family": "amorphous insulators on monolayer channels", "design": {"channel": "WSe2", "host": "Lu", "guest": null, "share": 0.2, "nitrogen": 0}, "what": "one periodic stack of amorphous Lu₂O₃ and monolayer WSe₂, with two interfaces", "formula": "Lu48W12H8O76Se24", "method": "A stack is periodic, with one perfect trigonal prismatic sheet of 12 formula units between the two faces of a film of the insulator. The film was melted and quenched alone by the learned potential PET-MAD, with every mass set to 25 u, and four hydrogens on each face, which extra anions balance (two H₂O in an oxide). Restraints kept it within 21 Å, the anions apart, and each hydrogen on an anion near its face. That potential, with D3's dispersion, laid the sheet on the film and set the stack's height. Then r²SCAN+rVV10 relaxed its atoms for up to about eight steps at Γ, and r²SCAN at one other k-point lined up the sheet and the film's middle by the potentials at their atoms. The insulator's edges are medians over 6 cells of the glass alone, which PET-MAD quenched and r²SCAN relaxed. They are from PBE0 with 1/ε∞ of exact exchange, in one snapshot of PET-MAD's zero-point and 300 K vibrations. The sheet is cut from the 2H crystal, as r²SCAN+rVV10 relaxes that. Its edges are the free sheet's in HSE06, each moved as spin–orbit coupling moves r²SCAN's. The code is our DFT code, but for the crystal, the spin–orbit shifts and the glass's ε∞, which are VASP's.", "check_against_measurements": {"summary": "This method failed its check, against 20 barriers for holes by photoemission on MoS₂ and WS₂ of one or more layers. A change of insulator was 1.31 eV off (root mean square), where 0.5 was allowed and predicting no change gives 1.28. The values were 1.0 eV off, and the worst, one each of TiO₂ and ZnO, 2.5 eV. Three changes of channel on silica were 0.95 eV off, against 0.57. Six conduction edges by internal photoemission were from 0.4 eV too low to 1.4 eV too high. These figures are from before hydrogen was tethered to the anions in the melt. The channel's gap, which the barrier for electrons subtracts, is unchecked, as are the density, the permittivity and the bonds.", "properties": {}}, "caveats": ["The barriers rest on the dipoles of the film's faces, which the potential and the assumed amount of hydrogen set, and the standard errors leave that out. The potential feels no long-range field, and nothing keeps a film unpolarised. So a stack's barriers are for the film's middle, between faces whose own can differ by 2 eV. An insulator that is grown on a sheet may meet it quite differently, and its screening of the sheet's gap isn't included.", "A stack has a gap if r²SCAN gives it over 0.3 eV at its one k-point. The others are averaged in, and the mean is unsound if they are the majority.", "By our own rule, a cell is partly crystallised if its cations' strongest Bragg peak is over half a perfect crystal's. Glassy ones have 0.15 to 0.4 of it, and some lie between.", "The hybrid's gaps of these glasses can miss those of real films by about 2 eV either way. Silica's is 9.9 eV against a measured 8.9 (Afanas'ev and Stesmans, 2000).", "The quick quench leaves defects in some films, such as molecules of water, or silicon with under four anions."], "this_stack": {"electron_barrier_ev": 2.32, "hole_barrier_ev": 1.412, "r2scan_gap_at_one_k_point_ev": 1.851}, "mean_of_all_stacks": {"electron_barrier_ev": 2.285, "hole_barrier_ev": 1.447, "percent_with_a_gap": 100.0}, "partly_crystallised": false, "strongest_bragg_peak_of_the_cations": 0.423, "closest_pair_across_without_hydrogen": {"atoms": "Se–O", "angstrom": 3.08}, "hydrogens_on_no_anion": 0, "oxygens_with_two_or_more_hydrogens": 0, "quench_ps": 14.7, "structure_from_learned_potential": {"lattice_angstrom": [[11.424, 0.0, 0.0], [-5.712, 9.894, 0.0], [0.0, 0.0, 23.777]], "sites_fractional": [["W", 0.1775, 0.6758, 0.0626], ["Se", 0.8424, 0.3402, 0.9909], ["Se", 0.8438, 0.3427, 0.1299], ["W", 0.344, 0.0076, 0.0626], ["Se", 0.0127, 0.6767, 0.993], ["Se", 0.0088, 0.6729, 0.1325], ["W", 0.1783, 0.175, 0.0614], ["Se", 0.8455, 0.8424, 0.9924], ["Se", 0.8426, 0.841, 0.1328], ["W", 0.3453, 0.5097, 0.0616], ["Se", 0.0106, 0.1745, 0.9913], ["Se", 0.0129, 0.1776, 0.1299], ["W", 0.5105, 0.8409, 0.0625], ["Se", 0.1789, 0.51, 0.9923], ["Se", 0.1752, 0.5067, 0.1309], ["W", 0.5097, 0.3409, 0.0605], ["Se", 0.176, 0.0063, 0.9929], ["Se", 0.1775, 0.0083, 0.1325], ["W", 0.6767, 0.677, 0.0617], ["Se", 0.3431, 0.3414, 0.9911], ["Se", 0.3455, 0.3428, 0.1303], ["W", 0.8436, 0.0077, 0.062], ["Se", 0.511, 0.6765, 0.9911], ["Se", 0.5098, 0.6741, 0.1323], ["W", 0.6775, 0.1742, 0.062], ["Se", 0.3443, 0.8417, 0.9925], ["Se", 0.3439, 0.8412, 0.1328], ["W", 0.8447, 0.5087, 0.0607], ["Se", 0.5115, 0.1734, 0.9925], ["Se", 0.511, 0.1763, 0.1317], ["W", 0.0098, 0.8409, 0.0632], ["Se", 0.6779, 0.5107, 0.9914], ["Se", 0.6756, 0.5073, 0.1293], ["W", 0.0095, 0.342, 0.0603], ["Se", 0.6772, 0.0073, 0.9922], ["Se", 0.6777, 0.0076, 0.1325], ["Lu", 0.9792, 0.9113, 0.6593], ["O", 0.0039, 0.1825, 0.7434], ["Lu", 0.2574, 0.0584, 0.4315], ["O", 0.0297, 0.928, 0.7517], ["O", 0.3909, 0.2336, 0.7938], ["O", 0.6682, 0.1978, 0.5813], ["Lu", 0.0405, 0.7351, 0.7668], ["O", 0.5849, 0.9758, 0.6715], ["O", 0.2425, 0.7713, 0.6866], ["O", 0.7048, 0.384, 0.4921], ["Lu", 0.2502, 0.0031, 0.2938], ["Lu", 0.0614, 0.2892, 0.8223], ["Lu", 0.6156, 0.4209, 0.4123], ["O", 0.3861, 0.0753, 0.358], ["Lu", 0.4368, 0.5036, 0.6371], ["O", 0.0636, 0.5591, 0.7621], ["Lu", 0.7041, 0.9297, 0.2758], ["Lu", 0.0728, 0.3709, 0.2631], ["Lu", 0.0753, 0.6724, 0.6327], ["Lu", 0.7325, 0.0575, 0.5977], ["O", 0.4373, 0.2497, 0.4492], ["Lu", 0.405, 0.9272, 0.7431], ["Lu", 0.705, 0.6527, 0.3086], ["O", 0.9435, 0.0162, 0.4293], ["O", 0.2319, 0.8082, 0.2963], ["O", 0.382, 0.8069, 0.3907], ["O", 0.5704, 0.0952, 0.7809], ["O", 0.5434, 0.5484, 0.8357], ["Lu", 0.9062, 0.9792, 0.7962], ["O", 0.8425, 0.8704, 0.3201], ["Lu", 0.0945, 0.2743, 0.6631], ["Lu", 0.8694, 0.3713, 0.6128], ["Lu", 0.1499, 0.4341, 0.3988], ["Lu", 0.2554, 0.0687, 0.5857], ["O", 0.0877, 0.8615, 0.5952], ["Lu", 0.4311, 0.8422, 0.484], ["O", 0.1368, 0.2942, 0.3309], ["O", 0.2702, 0.3982, 0.5827], ["O", 0.8685, 0.3363, 0.257], ["O", 0.7728, 0.3815, 0.3871], ["Lu", 0.5226, 0.0053, 0.3597], ["O", 0.1135, 0.8418, 0.4352], ["O", 0.5104, 0.3881, 0.6891], ["Lu", 0.7619, 0.0412, 0.4382], ["Lu", 0.074, 0.7619, 0.5167], ["O", 0.0729, 0.1175, 0.8482], ["Lu", 0.557, 0.2456, 0.6487], ["O", 0.2066, 0.3669, 0.4702], ["Lu", 0.8744, 0.4826, 0.3158], ["Lu", 0.2504, 0.5953, 0.7229], ["O", 0.8627, 0.7495, 0.5035], ["O", 0.2298, 0.7262, 0.5605], ["O", 0.7791, 0.8038, 0.8442], ["O", 0.7432, 0.3227, 0.7035], ["O", 0.9773, 0.3362, 0.5386], ["O", 0.5543, 0.8825, 0.5607], ["O", 0.1228, 0.1119, 0.6355], ["O", 0.7249, 0.9258, 0.7519], ["O", 0.5689, 0.7153, 0.284], ["Lu", 0.6208, 0.805, 0.6769], ["Lu", 0.2129, 0.059, 0.8158], ["O", 0.294, 0.2017, 0.257], ["O", 0.5848, 0.0594, 0.4506], ["Lu", 0.4256, 0.4236, 0.7661], ["O", 0.3519, 0.5475, 0.3636], ["Lu", 0.7434, 0.5999, 0.8588], ["O", 0.8155, 0.5761, 0.78], ["Lu", 0.7291, 0.5364, 0.6991], ["O", 0.2682, 0.4629, 0.8085], ["O", 0.8795, 0.2037, 0.6512], ["Lu", 0.1911, 0.5158, 0.5409], ["Lu", 0.3612, 0.3437, 0.5108], ["Lu", 0.3715, 0.7068, 0.297], ["O", 0.8293, 0.036, 0.5257], ["O", 0.7367, 0.0388, 0.3502], ["O", 0.6295, 0.6386, 0.5958], ["O", 0.7048, 0.3912, 0.8643], ["O", 0.8573, 0.2442, 0.811], ["O", 0.702, 0.6487, 0.398], ["O", 0.0382, 0.4365, 0.8766], ["O", 0.7885, 0.5595, 0.2545], ["O", 0.3843, 0.0383, 0.6481], ["O", 0.2811, 0.5076, 0.2512], ["O", 0.5953, 0.6356, 0.7262], ["Lu", 0.539, 0.2107, 0.8386], ["Lu", 0.9823, 0.0816, 0.3437], ["O", 0.2383, 0.8954, 0.7921], ["O", 0.5158, 0.9205, 0.2797], ["O", 0.9446, 0.5667, 0.5533], ["O", 0.7294, 0.4511, 0.619], ["Lu", 0.7626, 0.1481, 0.7343], ["O", 0.3687, 0.6336, 0.4899], ["O", 0.126, 0.0171, 0.3535], ["Lu", 0.03, 0.182, 0.497], ["O", 0.5418, 0.4456, 0.3318], ["Lu", 0.5904, 0.7417, 0.8033], ["O", 0.5503, 0.5135, 0.4844], ["O", 0.799, 0.9022, 0.6262], ["O", 0.4478, 0.2619, 0.5723], ["O", 0.6277, 0.8315, 0.4576], ["Lu", 0.5063, 0.6337, 0.428], ["O", 0.0868, 0.4883, 0.641], ["O", 0.3404, 0.9857, 0.5116], ["O", 0.9424, 0.2552, 0.4283], ["Lu", 0.3966, 0.8586, 0.6177], ["O", 0.078, 0.5128, 0.3264], ["O", 0.1875, 0.1266, 0.5069], ["O", 0.9358, 0.7024, 0.6821], ["O", 0.9417, 0.6747, 0.3533], ["Lu", 0.8912, 0.4429, 0.8189], ["O", 0.3531, 0.0767, 0.8834], ["Lu", 0.8921, 0.3992, 0.4664], ["Lu", 0.7296, 0.5468, 0.544], ["O", 0.4236, 0.7571, 0.7683], ["O", 0.2816, 0.4229, 0.704], ["Lu", 0.3521, 0.4013, 0.3022], ["O", 0.9243, 0.1205, 0.256], ["O", 0.09, 0.5652, 0.4477], ["O", 0.4124, 0.6796, 0.6491], ["Lu", 0.7175, 0.8141, 0.5372], ["Lu", 0.5404, 0.1804, 0.5094], ["Lu", 0.1417, 0.7167, 0.3741], ["Lu", 0.9084, 0.8105, 0.4079], ["O", 0.9756, 0.6733, 0.8583], ["H", 0.7441, 0.5095, 0.2211], ["H", 0.321, 0.2199, 0.218], ["H", 0.8, 0.265, 0.2351], ["H", 0.9631, 0.094, 0.2261], ["H", 0.1121, 0.522, 0.8881], ["H", 0.3044, 0.5103, 0.8433], ["H", 0.0362, 0.7047, 0.8899], ["H", 0.3366, 0.9943, 0.9011]]}, "structure_after_r2scan": {"lattice_angstrom": [[11.424, 0.0, 0.0], [-5.712, 9.894, 0.0], [0.0, 0.0, 23.777]], "sites_fractional": [["W", 0.1896, 0.74, 0.0586], ["Se", 0.8561, 0.4059, 0.9859], ["Se", 0.8555, 0.4084, 0.1272], ["W", 0.3557, 0.0728, 0.0579], ["Se", 0.0247, 0.7418, 0.9882], ["Se", 0.021, 0.7386, 0.1282], ["W", 0.19, 0.2401, 0.0576], ["Se", 0.8566, 0.9083, 0.9872], ["Se", 0.8544, 0.9059, 0.1285], ["W", 0.356, 0.5725, 0.0579], ["Se", 0.0225, 0.2403, 0.9875], ["Se", 0.0245, 0.2424, 0.1279], ["W", 0.5225, 0.9062, 0.0584], ["Se", 0.1896, 0.5739, 0.9877], ["Se", 0.1893, 0.573, 0.1283], ["W", 0.5212, 0.4051, 0.0565], ["Se", 0.189, 0.0725, 0.9875], ["Se", 0.188, 0.0722, 0.1279], ["W", 0.689, 0.7417, 0.0572], ["Se", 0.3545, 0.406, 0.9865], ["Se", 0.3574, 0.406, 0.1278], ["W", 0.8562, 0.0735, 0.0582], ["Se", 0.5216, 0.7402, 0.9872], ["Se", 0.5222, 0.7391, 0.1285], ["W", 0.6901, 0.2411, 0.0573], ["Se", 0.356, 0.9059, 0.9885], ["Se", 0.3559, 0.9067, 0.129], ["W", 0.8564, 0.5727, 0.0567], ["Se", 0.522, 0.2382, 0.987], ["Se", 0.5231, 0.2408, 0.1277], ["W", 0.0215, 0.9066, 0.058], ["Se", 0.6893, 0.5742, 0.9872], ["Se", 0.6884, 0.573, 0.1261], ["W", 0.022, 0.4077, 0.0574], ["Se", 0.6895, 0.0728, 0.9877], ["Se", 0.6896, 0.074, 0.1284], ["Lu", 0.9726, 0.9082, 0.6648], ["O", 0.0009, 0.1697, 0.746], ["Lu", 0.251, 0.0449, 0.4323], ["O", 0.0197, 0.9226, 0.7572], ["O", 0.3798, 0.2192, 0.785], ["O", 0.6615, 0.179, 0.5862], ["Lu", 0.0176, 0.728, 0.7711], ["O", 0.5729, 0.9642, 0.6737], ["O", 0.2435, 0.7585, 0.6802], ["O", 0.72, 0.3638, 0.4944], ["Lu", 0.2481, 0.9846, 0.2977], ["Lu", 0.0523, 0.2763, 0.8236], ["Lu", 0.6192, 0.3975, 0.4143], ["O", 0.3835, 0.0533, 0.3618], ["Lu", 0.4242, 0.4821, 0.6334], ["O", 0.0395, 0.5583, 0.7431], ["Lu", 0.7061, 0.9062, 0.2817], ["Lu", 0.0779, 0.3526, 0.2635], ["Lu", 0.0501, 0.6437, 0.6457], ["Lu", 0.7254, 0.0373, 0.6023], ["O", 0.4415, 0.2269, 0.4523], ["Lu", 0.3871, 0.9104, 0.7416], ["Lu", 0.7107, 0.6325, 0.3114], ["O", 0.9422, 0.9879, 0.4358], ["O", 0.2347, 0.7913, 0.3006], ["O", 0.3781, 0.7794, 0.3944], ["O", 0.554, 0.0432, 0.7901], ["O", 0.5236, 0.5323, 0.8382], ["Lu", 0.8936, 0.9661, 0.8047], ["O", 0.8439, 0.8515, 0.3265], ["Lu", 0.0805, 0.2603, 0.6658], ["Lu", 0.8738, 0.3529, 0.6003], ["Lu", 0.1648, 0.415, 0.3988], ["Lu", 0.2571, 0.064, 0.5945], ["O", 0.0953, 0.8527, 0.6053], ["Lu", 0.4241, 0.8078, 0.4891], ["O", 0.1468, 0.2758, 0.3284], ["O", 0.2616, 0.376, 0.5777], ["O", 0.8779, 0.3273, 0.2487], ["O", 0.7707, 0.3555, 0.3817], ["Lu", 0.5154, 0.9773, 0.3639], ["O", 0.1207, 0.8259, 0.4402], ["O", 0.506, 0.3808, 0.6878], ["Lu", 0.7543, 0.0101, 0.445], ["Lu", 0.0811, 0.7609, 0.5261], ["O", 0.0691, 0.1088, 0.8536], ["Lu", 0.5621, 0.2378, 0.6569], ["O", 0.21, 0.3194, 0.4606], ["Lu", 0.8826, 0.4671, 0.3138], ["Lu", 0.2447, 0.5804, 0.7171], ["O", 0.8605, 0.7294, 0.5093], ["O", 0.2388, 0.7112, 0.5524], ["O", 0.7651, 0.7877, 0.8504], ["O", 0.6996, 0.2894, 0.7342], ["O", 0.9763, 0.3153, 0.5314], ["O", 0.5509, 0.8577, 0.5656], ["O", 0.1107, 0.1035, 0.6347], ["O", 0.7169, 0.9092, 0.7561], ["O", 0.5713, 0.6891, 0.2837], ["Lu", 0.5957, 0.7881, 0.6809], ["Lu", 0.2095, 0.0527, 0.8168], ["O", 0.3124, 0.1857, 0.2558], ["O", 0.5784, 0.0311, 0.4549], ["Lu", 0.4153, 0.4133, 0.7644], ["O", 0.3618, 0.5304, 0.3617], ["Lu", 0.7242, 0.5772, 0.8579], ["O", 0.7916, 0.5678, 0.7771], ["Lu", 0.7142, 0.5509, 0.6944], ["O", 0.2536, 0.4554, 0.8025], ["O", 0.8645, 0.1964, 0.656], ["Lu", 0.1832, 0.501, 0.5423], ["Lu", 0.3652, 0.3258, 0.5115], ["Lu", 0.3703, 0.6842, 0.298], ["O", 0.829, 0.0162, 0.5313], ["O", 0.731, 0.0104, 0.3564], ["O", 0.6386, 0.6125, 0.6042], ["O", 0.6987, 0.3765, 0.8615], ["O", 0.8466, 0.2209, 0.8145], ["O", 0.7059, 0.6241, 0.4009], ["O", 0.0319, 0.4416, 0.8632], ["O", 0.7892, 0.54, 0.2531], ["O", 0.3816, 0.036, 0.6595], ["O", 0.2828, 0.4898, 0.2474], ["O", 0.5788, 0.6232, 0.7305], ["Lu", 0.5458, 0.2072, 0.8206], ["Lu", 0.978, 0.0723, 0.3524], ["O", 0.2219, 0.879, 0.7936], ["O", 0.5168, 0.8962, 0.2828], ["O", 0.9548, 0.5632, 0.5596], ["O", 0.7499, 0.437, 0.6297], ["Lu", 0.7431, 0.1177, 0.7401], ["O", 0.3608, 0.5952, 0.4878], ["O", 0.1267, 0.0081, 0.3567], ["Lu", 0.034, 0.1555, 0.4996], ["O", 0.5462, 0.4244, 0.3337], ["Lu", 0.576, 0.7292, 0.8069], ["O", 0.5584, 0.4934, 0.4882], ["O", 0.7848, 0.8828, 0.6331], ["O", 0.4535, 0.2534, 0.5765], ["O", 0.6244, 0.803, 0.464], ["Lu", 0.5116, 0.6103, 0.4297], ["O", 0.0838, 0.4658, 0.6361], ["O", 0.3508, 0.9692, 0.5305], ["O", 0.9458, 0.2202, 0.4218], ["Lu", 0.3848, 0.8605, 0.6129], ["O", 0.0849, 0.4944, 0.3254], ["O", 0.1898, 0.0996, 0.512], ["O", 0.9242, 0.7058, 0.6858], ["O", 0.9451, 0.6542, 0.3554], ["Lu", 0.8651, 0.4191, 0.8034], ["O", 0.3696, 0.0788, 0.8774], ["Lu", 0.892, 0.3644, 0.4554], ["Lu", 0.7362, 0.5247, 0.5483], ["O", 0.4159, 0.7407, 0.762], ["O", 0.2737, 0.406, 0.7008], ["Lu", 0.3624, 0.3876, 0.2994], ["O", 0.9184, 0.0988, 0.2589], ["O", 0.0885, 0.5316, 0.4447], ["O", 0.3993, 0.6548, 0.6459], ["Lu", 0.7161, 0.7909, 0.5452], ["Lu", 0.5391, 0.158, 0.514], ["Lu", 0.1453, 0.6967, 0.3795], ["Lu", 0.909, 0.7879, 0.4129], ["O", 0.9546, 0.6469, 0.8569], ["H", 0.7348, 0.4773, 0.2243], ["H", 0.3652, 0.2046, 0.2218], ["H", 0.8083, 0.2381, 0.2382], ["H", 0.9614, 0.0679, 0.2325], ["H", 0.105, 0.5332, 0.8658], ["H", 0.2868, 0.5063, 0.8369], ["H", 0.0165, 0.667, 0.8877], ["H", 0.3615, 0.9915, 0.8827]]}, "definitions": "The barrier for holes is the channel's valence edge less the insulator's, and that for electrons is the insulator's conduction edge less the channel's. By our own rule, the glass's valence edge passes over one filled level for every 20 anions, which in oxides usually puts it 0.2 to 0.7 eV under the highest, and with nitrogen can put it further. Its conduction edge passes over up to as many empty levels that are spread over fewer than ten atoms.", "run_times": ["r²SCAN and HSE06 on the channel in our DFT code, 2 runs (3 to 12 atoms): 24 to 45 s each on 16 vCPUs (AMD EPYC, Intel Xeon).", "melt, quench and vibrations of the glass with PET-MAD, 6 runs (100 atoms): 776 to 1,995 s each on 4 vCPUs (AMD EPYC, Intel Xeon).", "r²SCAN relaxation of the glass in our DFT code, 6 runs (100 atoms): 135 to 831 s each on 16 vCPUs (AMD EPYC).", "levels of the glass in our DFT code, once with HSE06 and twice with dielectric-dependent PBE0, 6 runs (100 atoms): 531 to 915 s each on 16 vCPUs (AMD EPYC, Intel Xeon).", "melt and quench of the film with PET-MAD, 16 runs (132 atoms): 751 to 2,851 s each on 4 vCPUs (AMD EPYC, Intel Xeon).", "relaxation of the sheet on the film with PET-MAD and D3, 16 runs (168 atoms): 379 to 707 s each on 4 vCPUs (AMD EPYC).", "r²SCAN+rVV10 relaxation of the stack in our DFT code, 16 runs (168 atoms): 121 to 255 s each on 16 vCPUs (AMD EPYC, Intel Xeon)."]}